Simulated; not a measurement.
{"formula": "SrCu2O2", "space_group": "I4_1/amd", "property": "relaxed structure and ground state", "method": {"name": "AM05", "program": "VASP 6.6.1", "in_general": "The crystal is relaxed with density functional theory in VASP, a plane-wave PAW code, using AM05, a GGA functional, with spin. DFT starts from a learned potential's guess (PET-MAD or PET-OMat) where that lies near the starting structure, and from the starting structure too where the guess goes far. A few collinear magnetic orders are tried wherever a moment survives, and the relaxation keeps the starting symmetry unless such an order lowers it. All this is at 0 K, for perfectly ordered crystals, without zero-point energy, spin–orbit coupling, a Hubbard U or long-range dispersion forces. VASP gives the energies, forces and stresses, and our own optimiser moves the atoms and the cell, with the stress corrected for the finite cutoff."}, "values": {"volume_Å3_per_atom": 14.48, "density_g_per_cm3": 5.66, "band_gap_eV": 1.8, "least_direct_gap_eV": 1.8, "magnetic_order": "none"}, "structure": {"origin_choice": 2, "cell": {"a": 5.451, "c": 9.748}, "sites": [["Sr", "4a", 0, 0.75, 0.125], ["Cu", "8d", 0, 0, 0.5], ["O", "8e", 0, 0.25, 0.1246]], "relaxed_in": "AM05", "starting_structure": "a calculated one from the Materials Project", "before_relaxation": {"space_group": "I4_1/amd", "origin_choice": 2, "cell": {"a": 5.451, "c": 9.829}, "sites": [["Sr", "4a", 0, 0.75, 0.125], ["Cu", "8d", 0, 0, 0.5], ["O", "8e", 0, 0.25, 0.1248]]}}, "notes_on_the_results": {"notes": ["Relaxed SrCu₂O₂: space group I4_1/amd, 10 atoms in the primitive cell, 14.48 Å³ per atom, 5.66 g/cm³", "Neighbours: Sr has 6 O (2 at 2.43 and 4 at 2.73 Å, the nearest two 180° apart) [SrO₆ octahedron, uneven bonds]. Cu has 2 O at 1.83 Å (180° apart) and 2 Cu at 2.73 Å. O has 2 Cu at 1.83 Å (96° apart) and 3 Sr (1 at 2.43 and 2 at 2.73 Å). The shortest Sr–Cu distance is 3.28 Å and Sr–Sr 3.66 Å.", "Elemental O couldn't be calculated in AM05, so there is no formation energy.", "Magnetism: no moments survive from a start with parallel spins.", "Band gap (AM05): 1.80 eV, direct, at Γ."]}, "run_times": {"this_calculation": ["VASP, AM05 single point, 2 runs (10 atoms): 42 s (32 k-points, spin-polarised, light settings) and 50 s (147 k-points) on 16 vCPUs (AMD EPYC).", "The learned potential PET-OMat, finite-difference Hessian to precondition DFT's relaxation (10 atoms): 8 s on 4 vCPUs (AMD EPYC).", "VASP, AM05 relaxation (10 atoms, 32 k-points, 3 steps): 80 s on 16 vCPUs (AMD EPYC).", "VASP, AM05 single point with band energies (10 atoms, 75 k-points, bands at 64 k-points): 66 s on 16 vCPUs (AMD EPYC).", "Together these used 64 vCPU-minutes."]}}